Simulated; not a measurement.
{"series": "Knocking atoms off bare TiN(100), then modified (N replaced by 3 F: 6 in the cell, or 8.4 per nm²), along the normal", "what_changes": "the kicked atoms", "about": "These values are gathered from the members' own records, and the series may have further members that aren't given here. A pair of members is compared in the methods that have both. The methods disagree on it if two put it in opposite orders, each by more than any stated margin, and it's otherwise too close to tell if one is within that margin. Signs are counted likewise. A percentage is null where the mean size is within the margin. Agreement between methods doesn't show that they're right.", "quantities": [{"quantity": "the least kick that takes it off, in eV", "methods_and_checks": ["Molecular dynamics in r²SCAN in VASP, on few k-points, with each threshold found to within 3%. Where surfaces are compared, each has one site, chosen for its few bonds to the host, and beside a foreign atom if any is. It needn't be the easiest site. A group's atoms all get the same velocity, and the threshold for a recoil of just one of them could be quite different. A sample was searched again in other functionals. Three thresholds in r²SCAN were checked against electron-beam damage. A threshold's largest part is the energy to free an atom, which was checked by 24 elements' cohesive energies, without zero-point or spin–orbit terms. In r²SCAN those are a mean of 0.36 eV (6%) off, and the differences between elements 0.51 eV (25%), of which 94% have the right sign. The three thresholds meet the marks that were set beforehand, and those differences miss theirs, of 20%. Neither check has a surface of this sort, so it's unchecked."], "members": [{"member": "F from atom 56, with 1 bond to Ti", "note": "Its own record lists doubts.", "r²SCAN": 7.39}, {"member": "TiF from atom 46, with 5 bonds to F", "note": "TiF₂ leaves.", "r²SCAN": 10.2}]}, {"quantity": "the frozen removal energy, in eV", "methods_and_checks": ["In VASP, on few k-points. The energy to take the kicked atoms far away with every atom frozen, theirs and the slab's, as single points on the r²SCAN structure. The slab and the free atoms are each neutral, and each the lowest that a few starting spins led to. The other methods start from r²SCAN's electronic states, and only rVV10 has long-range dispersion. Nothing relaxes, so it's more than a desorption energy. It can't be measured."], "members": [{"member": "F from atom 56, with 1 bond to Ti", "note": "Its own record lists doubts.", "r²SCAN": 6.29, "r²SCAN+rVV10": 6.33, "PBEsol": 6.75, "RPBE": 6.18}, {"member": "TiF from atom 46, with 5 bonds to F", "r²SCAN": 8.12, "r²SCAN+rVV10": 8.35, "PBEsol": 7.73, "RPBE": 6.47}], "agreement": {"margin": 0.1, "all methods": {"on_each_member's_sign": {"agree": 2, "disagree": 0}, "on_each_pair's_order": {"agree": 1, "disagree": 0}}, "r²SCAN+rVV10 against r²SCAN": {"on_each_member's_sign": {"agree": 2, "disagree": 0}, "on_each_pair's_order": {"agree": 1, "disagree": 0}, "mean_difference": 0.135, "mean_absolute_difference_as_percent_of_the_mean_size": 1.9, "mean_absolute_difference_in_changes_between_members_as_percent_of_their_mean_size": 10.4}, "PBEsol against r²SCAN": {"on_each_member's_sign": {"agree": 2, "disagree": 0}, "on_each_pair's_order": {"agree": 1, "disagree": 0}, "mean_difference": 0.035, "mean_absolute_difference_as_percent_of_the_mean_size": 5.9, "mean_absolute_difference_in_changes_between_members_as_percent_of_their_mean_size": 46.4}, "RPBE against r²SCAN": {"on_each_member's_sign": {"agree": 2, "disagree": 0}, "on_each_pair's_order": {"agree": 1, "disagree": 0}, "mean_difference": -0.88, "mean_absolute_difference_as_percent_of_the_mean_size": 12.2, "mean_absolute_difference_in_changes_between_members_as_percent_of_their_mean_size": 84.2}}}]}